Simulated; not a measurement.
{"formula": "Pb3Ga3SbSi2O14", "space_group": "P321", "property": "orbital make-up of the electronic states", "method": {"name": "r²SCAN, with Löwdin's projections of the states", "program": "our DFT code", "known_error": "In our tests on 61 crystals, our DFT code and VASP agreed within 0.05 eV on a centre and 1 point on a share nine times in ten, but another choice of orbitals often changes a share by 10 to 60% of itself, and typically moves a centre by 0.1 eV, or by 0.3 for an early metal's d and 0.7 for a metal's p."}, "notes": ["Our DFT code projects the states on free atoms' orbitals, made orthogonal by Löwdin's method, and our own script averages over energy, so counts and shares are approximate.", "A shell's centre is the mean energy of the middle 80% of its filled states, over all its element's atoms, and its marks are the means around their 10% and 90% points. Its count includes its share of the bonds, so a formally empty shell has one too.", "What a shell has below the lowest energy that is counted, as in the 2s bands of N, O and F, is left out, so its count can be short.", "Energies are from the valence-band top, and states are counted down to −12 eV, or −17 for Pb 6s, Ga 4s and Sb 5s. A shell may have gaps between its marks, so its centre is a mean and needn't be a level. Weight in a distant band can pull a mark far out, and the centre too.", "The shares of the highest filled and the lowest empty state are means over any states that are degenerate with them. Those within 0.3 eV can differ, since a flatter band nearby can outweigh that state.", "The rest of the states lies in shells that aren't named, such as most elements' outer s, or in no orbital, as between the atoms.", "These states are calculated without spin–orbit coupling, which would split Pb 6p and Sb 5p.", "The remaining notes are on the crystal's structure and ground state.", "The gap in r²SCAN is typically 20 to 30% too narrow, by our tests.", "With spin–orbit coupling a gap in r²SCAN is usually too narrow, so it needn't be nearer the real one than the gap without."], "values": {"filled_shells": {"Pb 6s": {"electrons_per_atom": 1.9, "centre_eV": -5.15, "lower_mark_eV": -7.1, "upper_mark_eV": -0.4}, "Pb 6p": {"electrons_per_atom": 0.8, "centre_eV": -3.05, "lower_mark_eV": -4.8, "upper_mark_eV": -1.5}, "Ga 4s": {"electrons_per_atom": 0.5, "centre_eV": -6.38, "lower_mark_eV": -8.0, "upper_mark_eV": -3.8}, "Ga 4p": {"electrons_per_atom": 0.8, "centre_eV": -4.18, "lower_mark_eV": -6.5, "upper_mark_eV": -2.2}, "Sb 5s": {"electrons_per_atom": 0.7, "centre_eV": -8.23, "lower_mark_eV": -9.2, "upper_mark_eV": -6.1}, "Sb 5p": {"electrons_per_atom": 1.0, "centre_eV": -4.78, "lower_mark_eV": -6.1, "upper_mark_eV": -3.0}, "Si 3p": {"electrons_per_atom": 0.9, "centre_eV": -4.34, "lower_mark_eV": -6.4, "upper_mark_eV": -2.3}, "O 2p": {"electrons_per_atom": 5.0, "centre_eV": -2.77, "lower_mark_eV": -6.0, "upper_mark_eV": -0.9}}, "shares_within_0.3_eV_of_the_valence_band_top_percent": {"O 2p": 75, "Pb 6s": 20, "Si 3p": 1, "Ga 4p": 1, "the rest": 2}, "shares_within_0.3_eV_of_the_conduction_band_bottom_percent": {"Pb 6p": 69, "O 2p": 8, "Ga 4s": 3, "Sb 5p": 2, "Ga 4p": 1, "Sb 5s": 1, "the rest": 16}, "shares_of_the_highest_filled_state_percent": {"O 2p": 76, "Pb 6s": 22, "the rest": 2}, "shares_of_the_lowest_empty_state_percent": {"Pb 6p": 71, "O 2p": 7, "Sb 5p": 3, "Ga 4s": 3, "Ga 4p": 1, "the rest": 17}}, "structure": {"cell": {"a": 8.362, "c": 5.095}, "sites": [["Pb", "3e", 0.4248, 0, 0], ["Ga", "3f", 0.7469, 0, 0.5], ["Sb", "1a", 0, 0, 0], ["Si", "2d", "1/3", "2/3", 0.4724], ["O", "2d", "1/3", "2/3", 0.7867], ["O", "6g", 0.0938, 0.2198, 0.7706], ["O", "6g", 0.173, 0.7013, 0.3426]], "relaxed_in": "r²SCAN", "starting_structure": "a calculated one from the Materials Cloud three-dimensional crystals database, as copied in the data set Massive Atomic Diversity"}, "ground_state": {"method": "r²SCAN", "program": "our DFT code", "energy_above_hull_meV_per_atom": 0, "magnetic_order": "none"}, "run_times": {"this_property": ["Our DFT code, r²SCAN single point with density of states (23 atoms, 80 k-points, 704-point k-mesh for the density of states): 47 s on 16 vCPUs (Intel Xeon)."]}}